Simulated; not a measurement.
{"formula": "Nb2IrPd2", "space_group": "Immm", "property": "optical response and colour of a metal", "method": {"name": "r²SCAN", "program": "dft", "known_error": "In our tests on 21 metals, its reflectance near 633 nm missed the measured one by 4 percentage points in the median, but by 19 to 28 in copper, TiN and AuAl₂, and in an earlier test by 38 in VN."}, "notes": ["The spectrum is that of independent particles, without local fields or spin–orbit coupling. The free electrons' damping isn't calculated, but taken as 0.1 eV. The transitions between bands are smeared by 0.1 eV, and their lifetimes, which would smooth peaks and dips, are left out.", "A reflectance is a flat surface's at normal incidence, and the colour is that of its mirror reflection in daylight. They and ε are means over polarisations. The film is free-standing and has that mean ε, and the sunlight is AM1.5G. The sphere is far smaller than the wavelength, and a value for a range is a mean over photon energy. The dip is the lowest clear local minimum from 390 to 750 nm, and its place is only rough.", "The lowest plasmon is taken as the first energy at which ε₁ rises through zero with an ε₂ under 2, or under 5 if that zero is sharp. The strongest peak of energy loss can lie far higher. Over 8 eV ε₁ often grazes zero, so the plasmon can be many eV wide, and another zero could have counted. Its energy hasn't been tested against measurement."], "values": {"unscreened_plasma_energy_of_free_electrons_eV": 5.69, "least_unscreened_plasma_energy_over_polarisations_eV": 3.22, "polarisation_of_plasmon_and_onset": "along a", "lowest_plasmon_eV": 12.2, "interband_onset_eV": null, "reflectance_percent": {"450 nm": 55, "550 nm": 55, "633 nm": 58, "650 nm": 58}, "permittivity_at_633_nm": {"ε1": 2.9, "ε2": 28}, "dip_in_reflectance": {"wavelength_nm": 490, "reflectance_percent": 54}, "interband_ε2": {"0.5 eV": 60, "0.75 eV": 32, "1 eV": 31, "1.25 eV": 29, "1.5 eV": 26, "2 eV": 28, "3 eV": 23, "5 eV": 12}, "colour_CIELAB": {"L*": 80, "a*": 2, "b*": 1, "C*": 2}, "sunlight_absorbed_by_an_opaque_piece_percent": 38, "daylight_through_a_10_nm_film_percent": 17, "width_of_hyperbolic_range_eV": 0.0, "absorption_of_a_small_sphere_in_water_um2_per_um3": {"400 to 700 nm": 10, "700 to 1350 nm": 4.3}, "mean_interband_ε2_from_800_to_2500_nm": 33}, "structure": {"cell": {"a": 2.82, "b": 3.87, "c": 14.401}, "sites": [["Nb", "4i", 0, 0, 0.3969], ["Ir", "2a", 0, 0, 0], ["Pd", "4i", 0, 0, 0.2001]], "relaxed_in": "r²SCAN", "starting_structure": "a calculated one from the Alexandria database"}, "ground_state": {"method": "r²SCAN", "program": "dft", "energy_above_hull_meV_per_atom": 39, "magnetic_order": "none"}, "notes_on_the_results": {"notes": ["The free electrons' plasma energy is 5.69 eV (7.3 along a, 5.8 along b and 3.2 along c). The plasmon is given for light polarised along a, where the crystal conducts best. That polarisation's ε₁ first rises through zero at 2.14 eV, but with an ε₂ of 22 that is too damped to count as a plasmon. The lowest zero that is sharp, or has little loss, is the plasmon at 12.20 eV.", "For light polarised along a, the ε₂ of the transitions between bands is already over 1 at 0.3 eV, the lowest energy that is looked at, so no onset is given. A clear window, in which it stays under 1 just above the plasmon, is looked for only where the plasmon lies under 5 eV.", "At 633 nm, by axis, ε is −1.2 + 23i along a, 4.7 + 27i along b and 5.1 + 35i along c. Depending on the polarisation, it reflects 57% along a, 56% along b and 60% along c, a contrast of 5 points by the unrounded values.", "The absorption of a small sphere of it in water has no strong, clear peak between 0.5 and 5 eV, but rises to 44 μm² per μm³ by 5 eV. The sphere's plasmon needs ε₁ near −3.5 and a small ε₂.", "From 0.54 eV to 2.13 eV, ε₁ is negative for one polarisation and positive for another, and that is the widest of several such stretches. But to count as hyperbolic it has to be larger in size than ε₂ in both, and no such range is 0.05 eV wide. Within that stretch it comes nearest at 0.92 eV, where ε is −55 + 36i along a, −12 + 29i along b and 21 + 38i along c."]}, "run_times": {"this_property": ["r²SCAN single point with independent-particle optics (5 atoms, 768 k-points, 384-point k-mesh for the optics, 92 bands, k·p interpolation between the k-points): 86 s on 4 vCPUs (AMD EPYC)."]}}